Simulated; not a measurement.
{"material": "amorphous SiO₂/largely crystalline HfO₂ with an oxide layer of 50% La and 50% Pm", "family": "dipole layers between amorphous silica and largely crystalline hafnia", "design": {"dopant": "La", "codopant": "Pm", "share": 50}, "added_cations_1e14_per_cm2": {"La": 3.63, "Pm": 3.63}, "method": "Learned potentials made this structure. NEP89 quenched the two films, and PET-MAD relaxed them, and then, with every mass set to 25 u, melted the middle of the stack at 5000 K, held it at 3200 K for 4.5 ps, cooled it to 1400 K in 9 ps and then to 100 K, and relaxed it. r²SCAN in our DFT code at 500 eV (PAW, Γ point, dipole correction) then relaxed it for up to 12 steps, towards 0.12 eV/Å. Atoms tagged 0 stayed where the potentials put them, and those tagged 2 moved as one body. The undoped stacks' and crystalline oxides' values were calculated beforehand in our DFT code, with the same PAW files. A threshold shift is the vacuum step of a blank, which is the same stack with a layer of HfO₂, less this stack's. The learned potential is poor for open 4f shells, so it melted La in place of Pm, and only the DFT relaxation tells the two apart. There Pm is trivalent, with its 4f electrons held in the core, so their levels are left out of the gap.", "check_against_measurements": "This method missed its check: for six elements, differences between mean shifts were 0.32 V off, where 0.25 was allowed and predicting no change gives 0.44. That supports a large change's direction, and not its size. The other quantities are unchecked. No measured shift was compared for Pm.", "limits": "There is no silicon channel, gate metal or fixed charge, and the layer was put at the interface by hand. The potentials have no explicit long-range electrostatics. PET-MAD's energies favour large dipoles more than r²SCAN's do, so it probably exaggerates differences between layers. The slab's free faces can set its gap. The melt's height is fixed by an assumed volume for each oxide, which the added thickness mostly repeats.", "note": "This is one small glass. Its step scatters from glass to glass by 0.6 to 1.2 V, depending on the layer, so only the mean of many is a prediction. A state's shares are as our DFT code divides it among the atoms, and another division would give other shares.", "caution": "Some of these results are doubtful; see the notes after them.", "zero_of_the_shifts": "The blank only adds HfO₂ to HfO₂, which should shift nothing, yet its vacuum step lies 0.26 ± 0.05 V from that of the stack with no layer, for an unknown cause. So the zero of these shifts is unsure by about that much, and those from the blank were mostly more negative than the measured ones.", "threshold_shift_of_all_cells_V": {"mean": -0.675, "standard_error": 0.064, "cells": 128, "mean_from_the_stack_with_no_layer": -0.411}, "r2SCAN": {"vacuum_step_hafnia_less_silica_eV": -0.494, "slab_gap_eV": 4.088, "highest_filled_state_shares": {"O": 0.95, "Si": 0.0, "Hf": 0.05, "La": 0.0, "Pm": 0.0}, "lowest_empty_state_shares": {"O": 0.14, "Si": 0.02, "Hf": 0.0, "La": 0.84, "Pm": 0.01}, "threshold_shift_V": -0.928, "largest_force_left_eV_per_angstrom": 0.494, "dopants": {"La": {"effective_coordination_number": 5.3, "oxygen_bond_angstrom": 2.449, "share_of_its_oxygens_on_Si": 0.64, "share_of_its_oxygens_on_Hf": 0.64}, "Pm": {"effective_coordination_number": 5.41, "oxygen_bond_angstrom": 2.354, "share_of_its_oxygens_on_Si": 0.5, "share_of_its_oxygens_on_Hf": 0.59}}, "Si_O_Si_bridges": 38, "oxygens_on_one_Si": 20, "O_O_bonds": 0}, "structure_from_the_learned_potentials": {"cell_angstrom": [10.5, 10.5, 30.0], "elements": "O O Si O O O O O O Si Si O Si Si Si O O O Si O O O Si O O O Si Si O O Si O O O Si O Si O O Si O O O O O Si O Si O Si Si O O Si Si Si O O O O O Si O O O O Si Si O O O O Hf Hf O Hf O O Hf O Hf O O Hf Hf O Hf O Hf O O O O O O Hf O O O O O Hf O Hf O O Hf Hf O O Hf O O O O O O O O O Hf O O O O Hf O O Hf Hf Hf O O Hf O Hf Hf O O O O O Hf O O O O O La La Pm Pm O O Pm O Pm O O O O La La O", "tags": "10000100011111010100010000011110100100011101110110011100100100010010101011121212111122212122221111112211112121212221212212112212111122222222112211111111111111111111", "positions_angstrom": [[5.015, 4.392, 10.325], [2.27, 1.735, 8.637], [4.449, 5.534, 6.439], [8.019, 7.15, 5.446], [8.524, 3.012, 6.671], [9.422, 3.759, 11.629], [5.318, 6.712, 5.698], [0.569, 9.319, 8.887], [6.514, 10.289, 7.937], [1.651, 2.365, 10.029], [4.446, 10.013, 10.12], [5.564, 8.837, 9.813], [2.86, 0.68, 12.294], [6.518, 2.74, 18.453], [6.81, 8.898, 8.754], [0.575, 4.257, 15.976], [5.598, 1.404, 6.074], [8.329, 9.013, 9.405], [6.651, 0.181, 6.339], [6.735, 7.722, 7.644], [9.37, 0.597, 8.09], [5.885, 2.86, 12.176], [8.494, 4.187, 7.784], [1.124, 5.967, 8.562], [9.398, 8.479, 7.137], [2.342, 7.92, 7.415], [1.857, 1.486, 7.049], [9.29, 2.829, 10.318], [1.594, 4.962, 13.15], [2.559, 7.27, 13.265], [9.709, 3.437, 16.47], [7.057, 4.287, 8.484], [6.626, 1.887, 17.128], [2.818, 5.676, 6.345], [5.484, 4.293, 8.829], [1.373, 0.179, 12.665], [4.62, 2.615, 6.572], [8.17, 0.663, 5.902], [8.886, 5.684, 7.367], [8.812, 8.499, 14.566], [9.916, 8.354, 13.34], [8.32, 9.909, 15.21], [1.88, 10.378, 6.817], [5.369, 0.848, 10.404], [1.548, 3.98, 10.132], [1.289, 5.586, 10.117], [4.791, 5.529, 8.034], [2.815, 5.824, 12.529], [7.1, 0.669, 12.555], [1.972, 9.331, 8.05], [1.638, 6.504, 7.096], [0.127, 1.828, 10.361], [7.63, 7.44, 14.218], [5.464, 4.422, 11.879], [9.27, 1.555, 6.767], [6.573, 7.714, 6.024], [3.537, 9.861, 11.486], [0.367, 1.914, 6.49], [4.869, 4.063, 5.839], [10.252, 2.258, 17.461], [4.868, 2.918, 8.173], [9.285, 6.987, 6.485], [3.149, 9.836, 9.042], [6.683, 5.395, 12.081], [9.59, 3.572, 8.812], [6.321, 9.27, 5.552], [6.558, 1.566, 11.357], [9.541, 9.507, 8.393], [2.3, 2.691, 15.14], [3.066, 2.214, 6.252], [2.599, 6.214, 10.917], [0.346, 6.641, 6.094], [5.04, 9.424, 20.469], [9.658, 1.663, 19.297], [10.27, 5.808, 20.904], [3.076, 0.607, 23.016], [4.689, 10.371, 18.79], [8.326, 9.699, 22.538], [3.377, 1.434, 19.284], [6.575, 7.294, 24.551], [2.366, 3.857, 16.871], [9.096, 2.696, 15.153], [3.091, 5.684, 20.853], [8.323, 9.458, 20.363], [10.076, 5.855, 23.028], [3.072, 4.481, 24.501], [8.329, 3.19, 24.124], [3.166, 0.242, 20.939], [4.827, 8.442, 24.122], [9.582, 7.739, 15.853], [1.327, 6.971, 22.735], [4.824, 1.726, 22.731], [4.826, 6.973, 22.733], [3.074, 9.731, 24.484], [9.489, 5.378, 14.264], [3.255, 0.936, 15.516], [5.234, 2.507, 19.51], [3.309, 5.373, 16.097], [3.285, 2.088, 17.378], [1.795, 10.217, 15.801], [10.074, 7.293, 24.55], [3.076, 5.854, 23.028], [8.577, 10.43, 18.636], [1.291, 9.538, 20.451], [6.579, 0.168, 20.941], [8.832, 4.634, 17.122], [6.575, 5.857, 23.025], [4.708, 4.434, 20.317], [10.08, 2.041, 24.544], [6.659, 8.418, 19.76], [8.326, 8.445, 24.122], [1.338, 0.448, 18.991], [8.331, 4.449, 22.545], [1.33, 1.725, 22.726], [1.321, 9.697, 22.537], [6.364, 5.482, 20.857], [6.578, 9.737, 24.494], [6.34, 4.903, 15.46], [4.831, 9.698, 22.538], [10.081, 4.483, 24.502], [2.795, 6.874, 18.522], [3.076, 2.037, 24.551], [4.014, 5.098, 18.526], [2.858, 8.326, 19.941], [4.821, 4.447, 22.545], [4.825, 3.19, 24.126], [1.495, 7.671, 17.277], [6.576, 4.484, 24.496], [8.009, 5.905, 15.628], [1.308, 4.545, 20.428], [5.308, 5.692, 17.007], [5.122, 0.114, 15.722], [8.324, 6.974, 22.733], [10.078, 0.606, 23.018], [6.576, 2.043, 24.547], [1.326, 8.441, 24.122], [6.576, 0.608, 23.019], [3.078, 7.291, 24.554], [10.075, 9.735, 24.493], [8.327, 1.725, 22.731], [7.818, 2.071, 10.367], [7.885, 2.647, 19.374], [1.329, 3.19, 24.124], [1.326, 4.446, 22.542], [10.315, 3.265, 20.178], [4.446, 7.512, 17.57], [6.35, 4.384, 18.322], [9.972, 0.421, 20.917], [8.393, 5.034, 19.831], [1.101, 6.554, 15.16], [0.13, 9.602, 17.1], [0.42, 3.111, 13.602], [4.173, 4.974, 12.705], [3.759, 1.045, 13.543], [6.204, 9.277, 17.229], [2.865, 3.107, 20.26], [8.724, 6.096, 12.232], [0.107, 6.42, 10.843], [1.503, 5.078, 18.466], [6.952, 6.95, 17.034], [10.148, 8.557, 19.884], [1.19, 8.572, 11.825], [6.954, 1.427, 14.742], [2.657, 1.914, 11.223]]}, "structure_after_r2SCAN": {"cell_angstrom": [10.5, 10.5, 30.0], "elements": "O O Si O O O O O O Si Si O Si Si Si O O O Si O O O Si O O O Si Si O O Si O O O Si O Si O O Si O O O O O Si O Si O Si Si O O Si Si Si O O O O O Si O O O O Si Si O O O O Hf Hf O Hf O O Hf O Hf O O Hf Hf O Hf O Hf O O O O O O Hf O O O O O Hf O Hf O O Hf Hf O O Hf O O O O O O O O O Hf O O O O Hf O O Hf Hf Hf O O Hf O Hf Hf O O O O O Hf O O O O O La La Pm Pm O O Pm O Pm O O O O La La O", "tags": "10000100011111010100010000011110100100011101110110011100100100010010101011121212111122212122221111112211112121212221212212112212111122222222112211111111111111111111", "positions_angstrom": [[4.913, 4.257, 10.291], [2.27, 1.735, 8.637], [4.449, 5.534, 6.439], [8.019, 7.15, 5.446], [8.524, 3.012, 6.671], [9.44, 3.625, 11.58], [5.318, 6.712, 5.698], [0.569, 9.319, 8.887], [6.514, 10.289, 7.937], [1.656, 2.283, 10.05], [4.468, 9.98, 10.064], [5.571, 8.795, 9.794], [3.106, 0.575, 12.329], [6.435, 1.826, 18.141], [6.81, 8.898, 8.754], [0.522, 3.798, 15.804], [5.598, 1.404, 6.074], [8.326, 9.019, 9.392], [6.651, 0.181, 6.339], [6.735, 7.722, 7.644], [9.37, 0.597, 8.09], [6.005, 2.767, 12.07], [8.494, 4.187, 7.784], [1.124, 5.967, 8.562], [9.398, 8.479, 7.137], [2.342, 7.92, 7.415], [1.857, 1.486, 7.049], [9.303, 2.738, 10.25], [1.764, 4.557, 13.075], [2.567, 6.951, 13.312], [9.681, 2.933, 16.34], [7.057, 4.287, 8.484], [6.4, 0.813, 16.912], [2.818, 5.676, 6.345], [5.484, 4.293, 8.829], [1.828, -0.128, 13.093], [4.62, 2.615, 6.572], [8.17, 0.663, 5.902], [8.886, 5.684, 7.367], [8.607, 8.001, 14.454], [9.734, 8.084, 13.224], [7.759, 9.227, 15.048], [1.88, 10.378, 6.817], [5.336, 0.853, 10.273], [1.554, 3.892, 10.089], [1.352, 5.506, 10.105], [4.791, 5.529, 8.034], [2.907, 5.546, 12.51], [7.076, 0.433, 12.3], [1.972, 9.331, 8.05], [1.638, 6.504, 7.096], [0.131, 1.727, 10.33], [7.622, 6.785, 13.983], [5.578, 4.328, 11.769], [9.27, 1.555, 6.767], [6.573, 7.714, 6.024], [3.66, 9.764, 11.469], [0.367, 1.914, 6.49], [4.869, 4.063, 5.839], [10.316, 1.802, 17.33], [4.868, 2.918, 8.173], [9.285, 6.987, 6.485], [3.149, 9.836, 9.042], [6.815, 5.286, 11.636], [9.59, 3.572, 8.812], [6.321, 9.27, 5.552], [6.59, 1.476, 11.21], [9.541, 9.507, 8.393], [1.885, 1.915, 14.928], [3.066, 2.214, 6.252], [2.684, 6.031, 10.918], [0.346, 6.641, 6.094], [5.008, 8.544, 20.246], [9.672, 0.815, 19.022], [10.203, 4.907, 20.681], [3.0, -0.312, 22.81], [4.611, 9.504, 18.576], [8.249, 8.779, 22.331], [3.298, 0.551, 18.999], [6.498, 6.374, 24.344], [2.2, 2.992, 16.626], [9.04, 2.294, 15.007], [2.979, 4.78, 20.681], [8.258, 8.626, 20.123], [9.999, 4.935, 22.821], [2.995, 3.561, 24.295], [8.253, 2.27, 23.918], [3.083, -0.588, 20.707], [4.751, 7.522, 23.915], [9.454, 7.253, 15.684], [1.251, 6.051, 22.529], [4.748, 0.806, 22.524], [4.75, 6.053, 22.526], [2.997, 8.811, 24.278], [9.577, 4.937, 14.068], [2.799, 0.081, 15.196], [5.152, 1.668, 19.212], [3.356, 4.424, 15.986], [3.026, 1.148, 17.07], [1.484, 9.226, 15.66], [9.998, 6.373, 24.344], [3.0, 4.934, 22.821], [8.608, 9.582, 18.393], [1.257, 8.708, 20.281], [6.527, -0.696, 20.711], [8.83, 4.143, 17.004], [6.499, 4.938, 22.818], [4.602, 3.5, 20.187], [10.003, 1.121, 24.338], [6.616, 7.548, 19.564], [8.25, 7.525, 23.916], [1.237, -0.387, 18.77], [8.254, 3.53, 22.338], [1.254, 0.805, 22.519], [1.245, 8.777, 22.331], [6.302, 4.511, 20.644], [6.502, 8.817, 24.287], [6.341, 4.194, 15.168], [4.755, 8.778, 22.332], [10.004, 3.563, 24.295], [2.8, 5.998, 18.472], [3.0, 1.118, 24.344], [4.2, 4.462, 18.502], [2.844, 7.484, 19.836], [4.745, 3.527, 22.339], [4.749, 2.27, 23.919], [1.364, 6.746, 17.306], [6.5, 3.564, 24.289], [7.935, 5.263, 15.411], [1.223, 3.61, 20.241], [5.255, 4.91, 16.782], [4.636, -0.774, 15.406], [8.248, 6.054, 22.527], [10.001, -0.314, 22.811], [6.499, 1.124, 24.34], [1.25, 7.521, 23.916], [6.499, -0.312, 22.812], [3.002, 6.371, 24.347], [9.999, 8.815, 24.286], [8.251, 0.805, 22.524], [7.848, 1.976, 10.231], [7.846, 1.725, 19.001], [1.252, 2.27, 23.917], [1.25, 3.526, 22.336], [10.202, 2.349, 20.082], [4.291, 6.736, 17.323], [6.358, 3.427, 17.83], [9.904, -0.439, 20.7], [8.317, 4.086, 19.635], [1.124, 6.058, 15.107], [0.017, 8.572, 17.224], [0.226, 2.925, 13.523], [4.378, 4.911, 12.706], [4.073, 0.981, 13.521], [5.879, 8.567, 16.858], [2.806, 2.202, 20.028], [8.836, 5.831, 12.148], [0.195, 6.336, 10.878], [1.589, 4.15, 18.32], [6.798, 6.299, 16.702], [10.132, 7.731, 19.626], [1.231, 8.357, 12.064], [6.432, 0.798, 14.502], [2.572, 1.729, 11.281]]}, "notes_on_the_results": {"known_limit": "Where our DFT code holds a lanthanide's 4f shell in the core, it uses pslibrary's PAW files with an added f projector. That projector was set by agreement with VASP, so a repeat in VASP isn't wholly independent. "}, "run_times": ["melt and quench of 2 cells with the learned potential PET-MAD, 64 runs (164 atoms): 2,078 to 4,706 s each on 4 vCPUs (AMD EPYC, Intel Xeon).", "r²SCAN relaxation in our DFT code, 128 runs (164 atoms): 149 to 1,070 s each on 16 vCPUs (AMD EPYC, Intel Xeon).", "HSE06 single point in our DFT code, 4 runs (164 atoms): 526 to 915 s each on 16 vCPUs (AMD EPYC, Intel Xeon)."]}